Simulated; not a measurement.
{"formula": "IrV3O9", "space_group": "C2/c", "property": "point defect", "of": {"defect": "W on V's site", "site": ["V", "8f", 0.1221, 0.1002, 0.1814]}, "method": {"name": "r²SCAN supercell at one k-point, searched from several starting structures in PBEsol, relaxed in VASP, given its energies by single points in our DFT code, corrected for its size, and set against HSE06's band edges", "program": "VASP 6.6.1 for the supercells' structures, with our DFT code for their energies, our DFT code for the band edges and the permittivity, and pydefect 0.10.1 for the correction", "known_error": "Twenty donors' levels were 0.15 eV from measured ones on average, but the seven deeper than 0.1 eV were 0.4 off and the worst 1.4; formation energies were 0.5 eV off for Schottky and Frenkel pairs, nearly all in halides, and a like calculation of neutral oxygen vacancies was 0.8 eV off. All those tests but the oxygen vacancies' had VASP's energies for the supercells, and not our DFT code's. The cells weren't relaxed again in our DFT code, which would usually change the energies only slightly. A capture's relaxation and emission peak are more sensitive to that."}, "notes": ["Charges from +1 to −1 were calculated, in a supercell of 78 atoms whose images lie 10.1 Å apart. There, at one mean-value k-point, away from Γ, VASP relaxed eleven defect structures with PBEsol, and then, with r²SCAN, the best at each charge that the defect held. A relaxation stops, often at its first step in the second functional, once it is predicted to gain under 4 meV more in the first or 8 meV in the second, and that gain is counted. One that runs out of steps may have up to 50 meV left. The size correction (after Kumagai and Oba) uses a static permittivity of 10.7 to 13.1 by axis. Of two sites it is on the one that is lowest at a charge of +1, by 0.02 eV in PBEsol. Its other charges were started only there, and on another site its levels may differ.", "O₂ is taken as no richer than at 1000 K and 1 bar, and all else is at 0 K.", "Only the nearest neighbours are listed, so longer bonds may be left out.", "Spin–orbit coupling is left out, though it is strong in the 5d shell of W, so any level or spin that involves that shell is less sure."], "caution": "Some of these results are doubtful; see the notes after them.", "values": {"host_band_gap_eV": 1.67, "stable_charges": [1, 0], "further_charges_may_be_stable": true, "transition_levels": [{"charges": "+1/0", "above_valence_band_eV": 1.3, "below_conduction_band_eV": 0.36, "kind": "electron localised at the defect"}], "formation_energy_with_fermi_level_at_valence_band_top_eV": {"+1": 0.47, "0": 1.77}, "formation_energy_with_fermi_level_in_mid_gap_eV": 1.3, "growth_for_these_energies": {"favours_the_defect": "most", "chemical_potentials_from_elements_at_0_K_eV": {"W": -5.04, "V": -5.16}, "in_equilibrium_with": ["solid V₂O₅ from our own calculations", "solid V₆O₁₃ from the Materials Project", "solid WO₃ from the Materials Project"]}, "unpaired_electrons": {"+1": 0, "0": 1}, "capture_of_a_carrier": {"charge_before": 0, "captures": "hole", "zero_phonon_line_eV": 1.3, "relaxation_energy_eV": 0.22, "mean_phonon_energy_meV": 80, "huang_rhys_factor": 2.8, "classical_barrier_to_nonradiative_capture_eV": 1.32, "emission_peak_if_radiative_eV": 1.08, "emission_width_at_300_K_eV": 0.33}}, "structure": {"cell": {"a": 14.072, "b": 6.981, "c": 10.053, "beta": 126}, "sites": [["Ir", "4c", 0.25, 0.25, 0], ["V", "4e", 0, 0.4746, 0.25], ["V", "8f", 0.1221, 0.1002, 0.1814], ["O", "4a", 0, 0, 0], ["O", "8f", 0.0732, 0.327, 0.1953], ["O", "8f", 0.1026, 0.3922, 0.9095], ["O", "8f", 0.1619, 0.0392, 0.8418], ["O", "8f", 0.2314, 0.1254, 0.1613]], "relaxed_in": "r²SCAN", "starting_structure": "a calculated one from the Alexandria database"}, "ground_state": {"method": "r²SCAN", "program": "our DFT code", "energy_above_hull_meV_per_atom": 4, "magnetic_order": "none"}, "notes_on_the_results": {"notes": ["Aligned by the mean electrostatic potential, HSE06's valence-band top lies 0.53 eV below r²SCAN's, and its conduction-band bottom 0.40 eV above r²SCAN's, whose gap is 0.73 eV with the supercell's settings. These values leave out spin–orbit coupling, which narrows the ground state's gap by 0.07 eV. Unless it is said below, a deep level stays put while those edges move, so its depth changes by that edge's shift.", "The formation energies and levels are from single points in our DFT code with r²SCAN, at the same k-point, on the structures that VASP relaxed: the perfect cell's and the defect's at charges of +1 and 0, and also as the trapped electron distorts it. The elements' energies are our DFT code's too, as the chemical potentials are. The structures, the spins, the orbitals that decide which states count and the relaxation that follows a capture are VASP's. So are r²SCAN's own gap and band edges above.", "At the level (+1/0) the electron is localised on a single V (one with 4 O neighbours). Its energy is taken from the orbital that it fills, in the distorted cell with that orbital empty, since r²SCAN would spread it out, and moves with the conduction-band bottom from r²SCAN to HSE06. It isn't known whether the defect can turn negative, since no starting structure put a second electron into the first one's distortion.", "At a charge of +1, it has 4 O at 1.76 to 1.81 Å, where V had 4 O at 1.67 to 1.77 Å. At a charge of 0 the defect has the localised electron. 54% of its orbital is on one V, with 9% on another V and 7% on one W nearby. The first V's 4 bonds to O, of 1.68 to 1.84 Å, lengthen by between 0.01 and 0.05 Å.", "These energies put the crystal 4 meV per atom above its competing phases of other formulas, which is within the functional's error, so it is taken as level with them, which narrows the chemical potentials' range or fixes them.", "At a charge of 0 the defect can capture a hole from the valence-band top, which frees 1.30 eV. The atoms then move, by 1.1 amu^½ Å in mass-weighted distance, and give 0.22 eV to phonons, so the emission peaks at 1.08 eV. Of that relaxation, 0.08 eV is the correction for the cell's size, mostly for the ions' polarisation beyond it. The motion and its forces are only those within the cell. By the forces that set off that motion, the phonons' mean energy is 80 meV, and so the Huang–Rhys factor is 2.8. That makes the band 0.31 eV wide at half its height in the cold, and 0.33 eV at 300 K. The two states' parabolas cross 1.3 eV up, which is the classical barrier to capture without light. Any error in HSE06's gap passes into these energies. Stiff modes rule the phonons' mean energy, so the Huang–Rhys factor is a lower bound. This isn't the light of a transition within W's own d or f shells, which wasn't calculated. In our tests in GaN, this method's emission peaks were 0.15 to 0.9 eV too low.", "Where W has a partly filled d or f shell, its levels are less sure, since r²SCAN misplaces such a shell. At a charge of −1 the extra electrons spread widely from each of the search's usual starting structures that settled in PBEsol, whose conduction band lies too low. So four distorted starting structures were relaxed again at a k-point where that band lies 0.07 eV higher. None gave a settled structure with those electrons localised in the gap. A DX centre isn't ruled out.", "The remaining notes are on the crystal's structure and ground state.", "In our tests on compounds of Rh, Ir, Pd, Pt or Au with oxygen or a halogen, so narrow a gap in r²SCAN was typically 45 to 65% narrower than HSE06's, which may itself be too wide."]}, "run_times": {"this_property": ["Our DFT code, r²SCAN single point (26 atoms, 30 k-points): 15 s on 4 vCPUs (Intel Xeon).", "Our DFT code, HSE06 single point with band energies (26 atoms, 45 k-points, bands at 3 k-points): 7.9 min on 16 vCPUs (Intel Xeon).", "Our DFT code, r²SCAN single point with band energies (26 atoms, 60 k-points, bands at 4 k-points): 13 s on 16 vCPUs (Intel Xeon).", "Our DFT code, r²SCAN DFPT Γ-point phonons, permittivity and Born charges with their ground state (26 atoms, 60 k-points, further k-points of its own for the field's response): 5.2 min on 16 vCPUs (Intel Xeon).", "pydefect, finite-size charge corrections, 16 runs: 2 to 4 s each on 4 vCPUs (AMD EPYC), summing to 41 s.", "Our DFT code, r²SCAN single point, 4 runs (78 atoms, 1 k-point): from 23 s (charged cell) to 1.7 min (spin-polarised) on 4 vCPUs (Intel Xeon), summing to 3.8 min.", "Our DFT code, r²SCAN single point with band energies (26 atoms, 60 k-points, bands at 13 k-points): 25 s on 4 vCPUs (Intel Xeon).", "Its runs, timed or not, include those on the perfect crystal, and any on an element, but not those behind its hull of competing phases."]}}